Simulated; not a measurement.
{"formula": "Sc3ON2", "space_group": "Immm", "property": "optical response and colour of a metal", "method": {"name": "r²SCAN", "program": "dft", "known_error": "In our tests on 21 metals, its reflectance near 633 nm missed the measured one by 4 percentage points in the median, but by 19 to 28 in copper, TiN and AuAl₂, and in an earlier test by 38 in VN."}, "notes": ["The spectrum is that of independent particles, without local fields or spin–orbit coupling. The free electrons' damping isn't calculated, but taken as 0.1 eV. The transitions between bands are smeared by 0.1 eV, and their lifetimes, which would smooth peaks and dips, are left out.", "A reflectance is a flat surface's at normal incidence, and the colour is that of its mirror reflection in daylight. They and ε are means over polarisations. The film is free-standing and has that mean ε, and the sunlight is AM1.5G. The sphere is far smaller than the wavelength, and a value for a range is a mean over photon energy. The dip is the lowest clear local minimum from 390 to 750 nm, and its place is only rough.", "The lowest plasmon is taken as the first energy at which ε₁ rises through zero with an ε₂ under 2, or under 5 if that zero is sharp. The strongest peak of energy loss can lie far higher."], "structure": {"cell": {"a": 3.164, "b": 4.473, "c": 9.504}, "sites": [["Sc", "2a", 0, 0, 0], ["Sc", "4i", 0, 0, 0.3273], ["O", "2d", 0.5, 0, 0.5], ["N", "4j", 0.5, 0, 0.1662]], "relaxed_in": "r²SCAN", "starting_structure": "a calculated one from the Alexandria database"}, "values": {"unscreened_plasma_energy_of_free_electrons_eV": 5.22, "least_unscreened_plasma_energy_over_polarisations_eV": 5.12, "polarisation_of_plasmon_and_onset": "none, as they are those of the mean ε", "lowest_plasmon_eV": 2.15, "interband_onset_eV": null, "width_of_clear_window_above_plasmon_eV": 1.13, "reflectance_percent": {"450 nm": 8, "550 nm": 3, "633 nm": 64, "650 nm": 69}, "permittivity_at_633_nm": {"ε1": -1.4, "ε2": 0.71}, "dip_in_reflectance": {"wavelength_nm": 530, "reflectance_percent": 1}, "interband_ε2": {"0.5 eV": 5.7, "0.75 eV": 1.7, "1 eV": 1.0, "1.25 eV": 0.62, "1.5 eV": 0.43, "2 eV": 0.34, "3 eV": 0.27, "5 eV": 3.5}, "plasmonic_quality_−ε1/ε2_at_633_nm": 1.9, "colour_CIELAB": {"L*": 48, "a*": 62, "b*": 25, "C*": 67}, "sunlight_absorbed_by_an_opaque_piece_percent": 39, "daylight_through_a_10_nm_film_percent": 94, "width_of_hyperbolic_range_eV": 0.0, "absorption_of_a_small_sphere_in_water_um2_per_um3": {"400 to 700 nm": 17, "700 to 1350 nm": 33}, "mean_interband_ε2_from_800_to_2500_nm": 1.4}, "ground_state": {"method": "r²SCAN", "program": "dft", "energy_above_hull_meV_per_atom": 0, "magnetic_order": "none"}, "notes_on_the_results": {"notes": ["The free electrons' plasma energy is 5.22 eV (5.1 along a, 5.4 along b and 5.1 along c). With the transitions between bands, the lowest plasmon lies at 2.15 eV, where the mean ε₁ rises through zero and ε₂, with the free electrons' part, is 0.57. By axis, the lowest plasmons are: 2.15 eV along a, 2.14 eV along b and 2.14 eV along c.", "The mean ε₂ of the transitions between bands is already over 1 at 0.3 eV, the lowest energy that is looked at, so no onset is given. But it falls under 1 higher up. Counting only energies below 5 eV, it stays there longest from 1.02 eV, and that stretch ends at 3.28 eV. It stays under 1 from the plasmon up to 3.28 eV, which is a clear window of 1.13 eV.", "At 633 nm, by axis, ε is −1.5 + 0.58i along a, −1.4 + 0.48i along b and −1.3 + 1.1i along c. Depending on the polarisation, it reflects 69% along a, 72% along b and 50% along c, a contrast of 22 points.", "Between 0.5 and 5 eV, a small sphere of it in water absorbs with its most prominent peak at 1.75 eV, where its cross-section for each volume is 222 μm² per μm³ and ε is −3.4 + 0.65i for the polarisation that absorbs most. The sphere's plasmon needs ε₁ near −3.5 and a small ε₂."]}, "run_times": {"this_property": ["r²SCAN single point with independent-particle optics (6 atoms, 960 k-points, 38 empty bands): 11 min on 4 vCPUs (AMD EPYC)."]}}